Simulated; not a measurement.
{"series": "Decomposition of Cu(L)2 in the gas", "what_changes": "the ligand L", "about": "These values are gathered from the members' own records, and the series may have further members that aren't given here. A pair of members is compared in the methods that have both. The methods disagree on it if two put it in opposite orders, each by more than any stated margin, and it's otherwise too close to tell if one is within that margin. Signs are counted likewise. A percentage is null where the mean size is within the margin. Agreement between methods doesn't show that they're right.", "quantities": [{"quantity": "log10 of the forward rate per second of the first step of decomposition, or of a ceiling on it, at 300 °C", "methods_and_checks": ["Single points in Gaussian bases in the DFT code, on PBE0-D3(BJ) structures, for the single steps that a search with the learned potential OrbMol-v2 found likeliest. Saddles have transition-state theory's rates, and bonds that break without one a ceiling, from rejoining at every collision. The rates are for 10 Pa of the vapour in 100 Pa of N2, and are forward ones alone, so less is lost where the products rejoin. Surfaces, chains and routes of several steps aren't counted, and can be far faster. Against 5 measured rates of silanes' and aluminium alkyls' eliminations at high pressure, the rates were off by a mean factor of 18.1 in ωB97M-V, 19.8 in PBE0-D3(BJ) and 86.0 in r²SCAN-D4. As free-energy barriers, in ωB97M-V, 8 differences between them of over 0.2 eV (0.68 on average) were 29% off, and 100% had the right sign. So ωB97M-V missed our pass mark (tenfold, with differences under 50% off and 85% right in sign). No transition metal's rate was checked, nor the slowing at low pressure."], "members": [{"member": "Cu(acac)2", "note": "In ωB97M-V at 300 °C the fastest is Cu(acac)2 → Cu(acac) + acac, which has only a ceiling. It's for single molecules, with no oligomer counted.", "ωB97M-V": -6.0, "PBE0-D3(BJ)": -6.8, "r²SCAN-D4": -4.2, "ωB97M(2)": -4.1}, {"member": "Cu(dmap)2", "note": "In ωB97M-V at 300 °C the fastest is Cu(dmap)2 → CuH(dmap) + CH3N(CH3)CH2C(CH3)O, which has the rate of its saddle. It's for single molecules, with no oligomer counted. Its own record has doubts.", "ωB97M-V": -0.4, "PBE0-D3(BJ)": 0.4, "r²SCAN-D4": 1.3, "ωB97M(2)": -0.2}, {"member": "Cu(hfac)2", "note": "In ωB97M-V at 300 °C the fastest is Cu(hfac)2 → Cu(hfac) + hfac, which has only a ceiling. It's for single molecules, with no oligomer counted.", "ωB97M-V": -6.1, "PBE0-D3(BJ)": -6.5, "r²SCAN-D4": -5.6, "ωB97M(2)": -3.4}], "agreement": {"margin": 0.5, "all methods": {"on_each_member's_sign": {"agree": 2, "disagree": 0, "too_close_to_tell": 1}, "on_each_pair's_order": {"agree": 2, "disagree": 1}}, "PBE0-D3(BJ) against ωB97M-V": {"on_each_member's_sign": {"agree": 2, "disagree": 0, "too_close_to_tell": 1}, "on_each_pair's_order": {"agree": 2, "disagree": 0, "too_close_to_tell": 1}, "mean_difference": -0.133, "mean_absolute_difference_as_percent_of_the_mean_size": 16.0, "mean_absolute_difference_in_changes_between_members_as_percent_of_their_mean_size": 28.1}, "r²SCAN-D4 against ωB97M-V": {"on_each_member's_sign": {"agree": 2, "disagree": 0, "too_close_to_tell": 1}, "on_each_pair's_order": {"agree": 2, "disagree": 0, "too_close_to_tell": 1}, "mean_difference": 1.33, "mean_absolute_difference_as_percent_of_the_mean_size": 32.0, "mean_absolute_difference_in_changes_between_members_as_percent_of_their_mean_size": 22.8}, "ωB97M(2) against ωB97M-V": {"on_each_member's_sign": {"agree": 2, "disagree": 0, "too_close_to_tell": 1}, "on_each_pair's_order": {"agree": 2, "disagree": 0, "too_close_to_tell": 1}, "mean_difference": 1.6, "mean_absolute_difference_as_percent_of_the_mean_size": 38.4, "mean_absolute_difference_in_changes_between_members_as_percent_of_their_mean_size": 43.9}}}]}